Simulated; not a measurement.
{"material": "amorphous Si₅₂Ge₄₈ oxide", "family": "silicate glasses and oxynitrides", "design": {"base": "Si", "second": "Ge", "second_percent": 48, "third": null, "third_percent": 0, "fourth": null, "fourth_percent": 0, "nitrogen": 0}, "nominal_atomic_percent": {"Ge": 16.0, "O": 66.67, "Si": 17.33}, "method": "One cell of this glass, which learned potentials quenched from the melt and DFT then relaxed. One cell's values scatter about the glass's. Springs kept the hot anions from pairing. So fast a quench leaves more disorder than a real glass has, and the composition may really crystallise or unmix. VASP then calculated the cells in r²SCAN+rVV10 at one k-point, without spin. A cell counts as relaxed if no force is over 0.15 eV/Å. A learned potential proposes how the ions follow a strain or a field, and directions in which it slides are pinned. That can leave one cell's modulus a fifth too high. The moduli are Voigt's averages, an upper bound. Neighbours are counted within 1.32 times the cation's usual distance to its three nearest anions, and their means are over the cations. The mean bond length averages each kind of bond's median. The formation energy is from the elements' crystals and molecules, whose runs had their own cutoff and k-meshes, with no correction. The electrons' responses are plain r²SCAN's. The spectrum is of independent electrons on a finer mesh, with the empty bands raised by HSE06's shift. Tauc's line is fitted where α is 30,000 to 200,000 per cm, and no gap is given where it ends well below the cells' lowest transitions. The index is at 633 nm, from ε∞ in a finite field, with that spectrum's dispersion.", "check_against_measurements": {"summary": "Against measurements on dense films and bulk glasses of oxides and oxynitrides, this method's mean error, and its root-mean-square error in a change, were: density 1% low and 5% (45 cases); Young's modulus 18% low and 21% (29 cases); index 1% high and 3% (34 cases); dielectric constant κ 3% low and 37% (76 cases); Tauc gap 13% low and 23% (31 cases, and 1 with no value). Over amorphous materials of all sorts, they were 1% high and 2% for 50 bond lengths, and 1% high and 13% for 53 coordination numbers. No formation energy or thermal conductivity was compared.", "properties": {"density": {"bar": "met", "least_change_taken_as_resolved": "12%"}, "Young's modulus": {"bar": "missed, with an error in a change of 21% (23% among films), against a bar of 11% and 64% for predicting no change", "least_change_taken_as_resolved": "26%"}, "refractive index": {"bar": "missed, with an error in a change of 4.1% among films, against a bar of 3.5% and 19% for predicting no change", "least_change_taken_as_resolved": "7%"}, "dielectric constant κ": {"bar": "missed, with an error in a change of 37% (45% among films), against a bar of 15% and 90% for predicting no change", "least_change_taken_as_resolved": "45%"}, "Tauc gap": {"bar": "missed, with an error in a change of 23%, against a bar of 9% and 39% for predicting no change", "least_change_taken_as_resolved": "26%"}, "mean bond length": {"bar": "missed, with an error in a change of 2.7% among films, against a bar of 2% and 22% for predicting no change", "least_change_taken_as_resolved": "4%"}, "mean coordination number": {"bar": "missed, with an error in a change of 13% (15% among films), against a bar of 10% and 69% for predicting no change", "least_change_taken_as_resolved": "17%"}}}, "atoms_in_the_cell": {"Ge": 16, "O": 68, "Si": 18}, "density_g_per_cm3": 2.794, "youngs_modulus_gpa": 60.017, "mean_coordination": 4.059, "mean_bond_length_angstrom": 1.681, "formation_energy_ev_per_atom": -2.376, "static_dielectric_constant": 4.322, "refractive_index": 1.514, "tauc_gap_ev": 6.08, "bulk_modulus_gpa": 34.434, "shear_modulus_gpa": 24.81, "electronic_dielectric_constant": 2.26, "hse06_gap_between_levels_at_gamma_ev": 5.62, "failures": [], "structure_from_the_learned_potential": {"cubic_cell_side_angstrom": 11.877, "positions_angstrom": {"Ge": [[0.288, 9.478, 10.774], [8.383, 1.208, 9.867], [10.744, 5.91, 4.774], [10.412, 4.491, 7.468], [10.766, 1.374, 7.554], [10.416, 7.752, 0.707], [6.519, 3.308, 5.669], [5.817, 11.329, 9.43], [9.667, 10.544, 1.705], [2.386, 4.976, 9.786], [8.189, 10.621, 4.311], [2.045, 7.848, 8.77], [7.681, 3.516, 10.793], [3.057, 9.01, 3.687], [5.799, 4.515, 2.7], [7.549, 5.749, 7.458]], "O": [[11.629, 7.112, 5.666], [5.715, 7.179, 10.56], [10.643, 9.094, 1.826], [10.284, 1.232, 5.83], [3.134, 11.023, 0.662], [3.093, 8.661, 1.992], [0.523, 0.808, 7.658], [3.364, 1.486, 3.299], [10.656, 2.955, 8.238], [7.918, 2.805, 9.167], [1.57, 3.81, 10.771], [8.858, 6.94, 0.856], [2.598, 4.449, 8.136], [5.687, 9.602, 9.497], [1.086, 9.209, 9.261], [10.278, 11.85, 0.752], [7.196, 4.917, 1.718], [5.444, 0.192, 7.892], [5.701, 10.648, 0.862], [4.392, 0.326, 5.454], [1.319, 9.088, 0.233], [7.974, 2.459, 6.058], [2.883, 10.734, 3.827], [6.89, 7.433, 4.387], [8.05, 7.269, 6.748], [9.814, 4.75, 2.001], [0.137, 5.156, 7.696], [0.404, 3.992, 1.282], [9.294, 6.733, 4.321], [6.873, 4.951, 6.066], [1.522, 6.505, 9.778], [11.794, 5.383, 3.49], [7.831, 11.783, 5.537], [9.485, 11.221, 3.303], [6.767, 10.475, 3.314], [4.588, 8.427, 4.245], [7.499, 11.589, 9.757], [5.246, 2.556, 6.585], [8.146, 9.907, 1.111], [4.754, 1.2, 1.123], [1.853, 8.024, 4.444], [0.141, 1.79, 11.723], [10.21, 4.533, 5.726], [6.227, 5.641, 8.572], [4.481, 3.652, 1.961], [2.423, 2.392, 0.992], [6.121, 8.31, 2.021], [3.852, 8.842, 11.353], [9.08, 0.71, 7.84], [4.742, 0.11, 10.631], [6.245, 4.472, 10.938], [0.117, 11.199, 10.745], [1.805, 0.74, 5.289], [9.037, 5.232, 8.243], [10.112, 0.942, 10.115], [1.846, 7.903, 7.059], [1.263, 3.049, 6.398], [4.011, 5.253, 10.261], [3.089, 1.38, 7.488], [10.715, 8.502, 11.01], [8.842, 4.622, 11.482], [11.59, 6.509, 1.066], [5.095, 6.055, 3.108], [7.833, 1.905, 11.486], [8.706, 9.192, 5.135], [3.774, 7.976, 8.899], [6.232, 3.366, 3.956], [1.898, 5.596, 5.796]], "Si": [[3.126, 0.339, 4.423], [4.588, 11.692, 0.342], [1.376, 7.158, 5.722], [1.672, 1.502, 6.708], [2.849, 9.42, 0.596], [11.098, 0.522, 11.341], [11.386, 5.145, 1.936], [8.702, 1.054, 6.223], [4.576, 1.099, 6.877], [8.25, 7.641, 5.176], [5.657, 7.55, 3.392], [1.139, 3.003, 0.24], [5.56, 5.637, 10.056], [1.481, 4.549, 6.975], [4.769, 8.419, 10.102], [6.686, 9.82, 1.813], [8.621, 5.324, 1.061], [3.75, 2.204, 1.888]]}}, "structure_relaxed_by_dft": {"cubic_cell_side_angstrom": 11.787, "positions_angstrom": {"Ge": [[0.318, 9.379, 10.604], [8.317, 1.21, 9.653], [10.631, 5.861, 4.759], [10.342, 4.418, 7.444], [10.682, 1.242, 7.852], [10.339, 7.745, 0.636], [6.581, 3.288, 5.609], [5.78, 11.206, 9.383], [9.568, 10.511, 1.604], [2.367, 4.966, 9.706], [8.145, 10.6, 4.243], [2.108, 7.793, 8.644], [7.693, 3.525, 10.667], [2.961, 8.932, 3.64], [5.738, 4.493, 2.684], [7.492, 5.736, 7.443]], "O": [[11.504, 7.051, 5.692], [5.721, 7.074, 10.579], [10.609, 9.108, 1.724], [10.337, 1.075, 6.062], [3.034, 10.907, 0.642], [3.062, 8.547, 1.956], [0.593, 0.804, 7.845], [3.236, 1.481, 3.304], [10.499, 2.918, 8.285], [7.71, 2.805, 9.032], [1.511, 3.797, 10.647], [8.763, 6.992, 0.868], [2.651, 4.484, 8.049], [5.728, 9.476, 9.454], [1.152, 9.177, 9.094], [10.081, 11.771, 0.53], [7.09, 4.953, 1.666], [5.474, 0.112, 7.811], [5.607, 10.541, 0.831], [4.345, 0.279, 5.399], [1.295, 8.905, 0.166], [8.11, 2.535, 5.942], [2.767, 10.652, 3.764], [6.79, 7.449, 4.427], [7.982, 7.278, 6.76], [9.692, 4.751, 1.945], [0.159, 5.082, 7.695], [0.37, 3.973, 1.263], [9.17, 6.679, 4.327], [6.826, 4.944, 6.04], [1.517, 6.505, 9.687], [11.671, 5.391, 3.447], [7.808, 0.007, 5.441], [9.415, 11.212, 3.197], [6.703, 10.424, 3.275], [4.482, 8.385, 4.251], [7.41, 11.526, 9.876], [5.347, 2.461, 6.516], [8.055, 9.809, 1.072], [4.671, 1.168, 1.134], [1.737, 7.924, 4.33], [0.08, 1.816, 11.564], [10.168, 4.452, 5.695], [6.179, 5.578, 8.567], [4.401, 3.619, 1.99], [2.363, 2.359, 0.958], [6.039, 8.234, 2.031], [3.825, 8.755, 11.234], [8.812, 0.72, 7.846], [4.63, 0.074, 10.521], [6.161, 4.319, 10.905], [0.248, 11.112, 10.67], [1.754, 0.659, 5.365], [8.988, 5.216, 8.211], [10.167, 0.827, 9.769], [1.942, 7.825, 6.928], [1.257, 2.978, 6.423], [3.962, 5.215, 10.279], [3.141, 1.371, 7.468], [10.612, 8.466, 10.822], [8.744, 4.765, 11.308], [11.492, 6.485, 1.003], [5.017, 6.007, 3.154], [8.15, 1.956, 11.335], [8.67, 9.178, 5.084], [3.842, 7.84, 8.807], [6.27, 3.343, 3.897], [1.838, 5.505, 5.7]], "Si": [[3.036, 0.317, 4.422], [4.486, 11.584, 0.327], [1.342, 7.075, 5.645], [1.667, 1.442, 6.781], [2.803, 9.294, 0.562], [11.062, 0.502, 11.148], [11.268, 5.138, 1.896], [8.713, 1.079, 6.213], [4.601, 1.047, 6.816], [8.171, 7.638, 5.182], [5.568, 7.51, 3.419], [1.097, 3.0, 0.209], [5.523, 5.539, 10.057], [1.484, 4.493, 6.927], [4.796, 8.298, 10.044], [6.602, 9.737, 1.789], [8.512, 5.376, 1.021], [3.665, 2.179, 1.894]]}}, "run_times": ["melt and quench on the learned potential PET-MAD-S 1.6 (with VASP's single points, to correct its pressure), 6 runs (99 to 102 atoms): 4,072 to 9,634 s each on 4 vCPUs (AMD EPYC, Intel Xeon).", "r²SCAN+rVV10 relaxation in VASP, 6 runs (99 to 102 atoms): 577 to 1,751 s each on 16 vCPUs (AMD EPYC, Intel Xeon).", "r²SCAN response to a field in VASP, 4 runs (99 to 102 atoms): 1,279 to 3,239 s each on 16 vCPUs (AMD EPYC, Intel Xeon).", "r²SCAN response to a field in VASP (again, by damped steps, as the Born charges had missed their sum rule), 3 runs (99 atoms): 2,596 to 4,060 s each on 16 vCPUs (AMD EPYC).", "r²SCAN+rVV10 force constants in VASP, 4 runs (99 to 102 atoms): 1,189 to 2,217 s each on 16 vCPUs (AMD EPYC, Intel Xeon).", "r²SCAN+rVV10 elastic constants in VASP, 6 runs (99 to 102 atoms): 1,390 to 2,364 s each on 16 vCPUs (AMD EPYC, Intel Xeon).", "HSE06 levels in VASP, 4 runs (99 to 102 atoms): 240 to 327 s each on 16 vCPUs (AMD EPYC, Intel Xeon).", "r²SCAN optical spectrum in VASP, 4 runs (99 to 102 atoms): 701 to 1,272 s each on 16 vCPUs (AMD EPYC)."]}